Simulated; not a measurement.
{"formula": "Hf4ZnPN2", "space_group": "P-6m2", "property": "plasma frequency and Fermi velocity", "method": {"name": "r²SCAN", "program": "The DFT code and BoltzTraP2 26.3.1", "known_error": "In our tests on 28 metals, its plasma frequencies missed the measured ones by 13% in the median and were mostly too high, most of all in the magnets Fe and FeSn, at 1.7 and 2.6 times the measured."}, "notes": ["BoltzTraP2 interpolated the bands from 400 irreducible k-points. The sums over the Fermi surface are at 300 K, without spin–orbit coupling. The plasma frequency is Drude's, unscreened. All electrons are taken to have one mean free path λ, which isn't calculated. Correlations that make electrons heavier are left out."], "structure": {"cell": {"a": 3.295, "c": 12.81}, "sites": [["Hf", "2g", 0, 0, 0.3621], ["Hf", "2h", "1/3", "2/3", 0.1705], ["Zn", "1a", 0, 0, 0], ["P", "1d", "1/3", "2/3", 0.5], ["N", "2i", "2/3", "1/3", 0.2634]], "relaxed_in": "r²SCAN", "starting_structure": "a calculated one from the Open Quantum Materials Database"}, "values": {"plasma_frequency_eV": 3.35, "rms_fermi_velocity_1e5_m_per_s": 5.47, "resistivity_times_mean_free_path_1e-16_ohm_m2": 24.2, "lowest_plasma_frequency_eV": 2.74, "highest_plasma_frequency_eV": 3.62, "resistivity_times_mean_free_path_along_best_axis_1e-16_ohm_m2": 21.1, "resistivity_times_mean_free_path_along_worst_axis_1e-16_ohm_m2": 34.0}, "ground_state": {"method": "r²SCAN", "program": "dft", "energy_above_hull_meV_per_atom": 124, "magnetic_order": "none"}, "notes_on_the_results": {"notes": ["The plasma frequency is 3.62 eV in the ab plane and 2.74 along c, with a root mean square of 3.35. On their own k-mesh, these sums have 0.22 states per eV and atom at the Fermi level.", "The resistivity times λ is 21.1 × 10⁻¹⁶ Ω m² in the ab plane and 34.0 along c, with a harmonic mean of 24.2."]}, "run_times": {"this_property": ["r²SCAN single point with band energies, 2 runs (8 atoms, 432 k-points): 25 s (bands at 72 k-points) and 33 s (bands at 132 k-points) on 4 vCPUs (Intel Xeon).", "r²SCAN single point with band energies, 3 runs (8 atoms, 432 k-points): from 26 s (bands at 400 k-points) to 51 s (bands at 320 k-points) on 16 vCPUs (Intel Xeon), summing to 1.9 min.", "BoltzTraP2, band interpolation and Boltzmann transport, 3 runs (8 atoms, 4 bands): from 5 s (72 irreducible k-points) to 6 s (400 irreducible k-points) on 4 vCPUs (AMD EPYC), summing to 17 s.", "Together these used 35 vCPU-minutes."]}}